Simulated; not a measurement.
{"formula": "TaNiAs", "space_group": "Pnma", "property": "Seebeck coefficient against doping and temperature", "of": {"carriers": "holes"}, "method": {"name": "Boltzmann equation at a constant relaxation time, on HSE06's bands with spin–orbit coupling, as our own script fitted them to its levels and r²SCAN's", "program": "The DFT code and BoltzTraP2 26.3.1", "known_error": "In our tests on five undoped semimetals at 300 K, it had the wrong sign in two, and missed the measured coefficients by 8 to 79 μV/K, while it gave another, Fe₂VAl, a false gap of about 1 eV. In later tests with the DFT code on ScAs and WSi₂, whose bands overlap by over 1 eV, it had the right signs, and missed their small coefficients by up to 7 μV/K. Our only test on a doped crystal whose bands overlap by over 0.1 eV in r²SCAN was Cu₃SbSe₄, which is really a semiconductor, and there it missed measured coefficients by up to 370 μV/K."}, "notes": ["BoltzTraP2 interpolated the bands from 754 k-points that symmetry leaves distinct, and misses further points near the edges by about 11 meV.", "Each mass is that of one parabolic band with as many holes and the same conductivity or Seebeck coefficient. Those are of the holes alone, and count the undoped crystal's own among them.", "The values without an axis are for grains of all orientations side by side.", "While one sign of carrier conducts, the coefficient depends on how the relaxation time changes with energy, and not on its length. The second set of values has scattering in proportion to the density of states, which in doped crystals missed measurements by more, nearly always falling short, and sometimes had the wrong sign. Among undoped semimetals it had the measured sign in CoSi, NbP, NbAs, TaAs and ScAs, but on r²SCAN's bands not in Fe₂VAl.", "Doping only moves the Fermi level in the static crystal's bands, which is crude at 10²¹ per cm³. Phonon drag and polarons are left out, and whether the crystal can be so doped or so heated isn't calculated."], "caution": "Some of these results are doubtful; see the notes after them.", "structure": {"cell": {"a": 6.301, "b": 3.664, "c": 7.289}, "sites": [["Ta", "4c", 0.0151, 0.25, 0.161], ["Ni", "4c", 0.1654, 0.25, 0.5788], ["As", "4c", 0.2937, 0.25, 0.8815]], "relaxed_in": "r²SCAN", "starting_structure": "a calculated one from the Materials Project"}, "values": {"net_doping_per_cm3": [1e+18, 1e+19, 1e+20, 1e+21], "seebeck_coefficient_microvolt_per_K": {"300 K": [34, 39, 74, 58], "600 K": [27, 31, 65, 96], "900 K": [15, 17, 38, 105]}, "seebeck_coefficient_with_scattering_by_density_of_states_microvolt_per_K": {"300 K": [-51, -51, -33, 17], "600 K": [-41, -42, -42, 7], "900 K": [-28, -29, -31, -12]}, "seebeck_coefficient_by_axis_microvolt_per_K": {"a": {"300 K": [13, 17, 51, 60], "600 K": [9, 13, 43, 94], "900 K": [5, 7, 26, 100]}, "b": {"300 K": [11, 16, 54, 59], "600 K": [-3, 1, 36, 93], "900 K": [-14, -12, 8, 93]}, "c": {"300 K": [102, 106, 122, 56], "600 K": [88, 93, 123, 100], "900 K": [59, 62, 84, 119]}}, "conductivity_over_relaxation_time_1e18_per_ohm_m_s": {"300 K": [22, 22, 27, 100], "600 K": [34, 34, 36, 93], "900 K": [50, 50, 51, 89]}, "conductivity_over_relaxation_time_by_axis_1e18_per_ohm_m_s": {"a": {"300 K": [28, 28, 32, 100], "600 K": [41, 41, 42, 96], "900 K": [58, 58, 58, 93]}, "b": {"300 K": [21, 21, 24, 81], "600 K": [33, 33, 34, 75], "900 K": [48, 48, 48, 73]}, "c": {"300 K": [16, 17, 25, 120], "600 K": [27, 28, 33, 110], "900 K": [44, 44, 47, 99]}}, "undoped_seebeck_coefficient_microvolt_per_K": {"300 K": 33, "600 K": 26, "900 K": 15}, "undoped_seebeck_coefficient_with_scattering_by_density_of_states_microvolt_per_K": {"300 K": -51, "600 K": -41, "900 K": -28}, "undoped_seebeck_coefficient_by_axis_microvolt_per_K": {"a": {"300 K": 12, "600 K": 9, "900 K": 5}, "b": {"300 K": 10, "600 K": -3, "900 K": -14}, "c": {"300 K": 101, "600 K": 88, "900 K": 59}}, "undoped_conductivity_over_relaxation_time_1e18_per_ohm_m_s": {"300 K": 22, "600 K": 34, "900 K": 50}, "undoped_conductivity_over_relaxation_time_by_axis_1e18_per_ohm_m_s": {"a": {"300 K": 28, "600 K": 41, "900 K": 58}, "b": {"300 K": 21, "600 K": 33, "900 K": 49}, "c": {"300 K": 16, "600 K": 27, "900 K": 44}}, "undoped_carriers_of_each_sign_per_cm3": {"300 K": 6.5e+19, "600 K": 1.3e+20, "900 K": 2.4e+20}, "fermi_level_below_the_valence_band_top_eV": {"300 K": [0.05, 0.06, 0.08, 0.21], "600 K": [0.03, 0.03, 0.05, 0.19], "900 K": [0.01, 0.01, 0.03, 0.16]}, "conductivity_mass_in_electron_masses": {"300 K": [0.21, 0.21, 0.21, 0.28], "600 K": [0.25, 0.25, 0.26, 0.32], "900 K": [0.32, 0.32, 0.32, 0.37]}, "seebeck_mass_in_electron_masses": {"300 K": [1.6, 1.7, 1.8, 2.0], "600 K": [1.9, 1.9, 1.9, 2.0], "900 K": [1.9, 1.9, 1.9, 1.9]}, "highest_power_factor_over_relaxation_time_1e10_W_per_m_K2_s": {"300 K": 38, "600 K": 85, "900 K": 98}, "doping_at_that_power_factor_per_cm3": {"300 K": 6e+20, "600 K": 1e+21, "900 K": 1e+21}, "seebeck_coefficient_at_that_power_factor_microvolt_per_K": {"300 K": 74, "600 K": 97, "900 K": 105}, "with_a_coefficient_of_at_least_100_microvolt_per_K": {"highest_power_factor_over_relaxation_time_1e10_W_per_m_K2_s": {"600 K": 85}, "doping_at_that_power_factor_per_cm3": {"600 K": 9e+20}, "seebeck_coefficient_at_that_power_factor_microvolt_per_K": {"600 K": 101}}, "overlap_of_these_bands_eV": 0.17}, "ground_state": {"method": "r²SCAN", "program": "dft", "energy_above_hull_meV_per_atom": 36, "magnetic_order": "none"}, "notes_on_the_results": {"notes": ["The bands are r²SCAN's, corrected by a fit to HSE06's own levels at 66 k-points. Near the edges the fit misses a point that is left out of it by about 20 meV, on average.", "The bands have an overlap of 0.17 eV, against an overlap of 0.25 eV in r²SCAN with spin–orbit coupling. A narrow gap or an overlap can change much with the method, and these results with it.", "Within 0.3 eV of their top, the valence bands have maxima at a point near k = (0, 0.48, 0) (2 valleys), at a point near k = (0.27, 0.31, 0) (4 valleys, 0.04 eV lower), at a point near k = (0, 0.2, 0.46) (2 valleys, 0.05 eV lower), at a point near k = (0, 0.21, 0.5) (2 valleys, 0.07 eV lower) and further off at other points. Here k is in the reciprocal axes of the conventional cell. Near the valence band's top the fit misses one of HSE06's own levels by 49 meV, so a valley there may be only the fit's, and the holes' masses and coefficients may be well off. Valleys with a barrier of under 15 meV between them count as one.", "If the real crystal has a gap, even HSE06 may leave it too narrow or closed, since the structure was relaxed without one, which can move the bonds that set it.", "The undoped crystal's own electrons and holes change the coefficient by 10 μV/K or more up to 10²⁰ per cm³ at 300 K, up to 10²¹ at 600 K and up to 10²¹ at 900 K, and the second set's often at heavier doping and lower temperature too. Those values hang on the overlap, and on giving electrons and holes the same relaxation time.", "The undoped values hang on the overlap, and the coefficient above all on the assumption that electrons and holes have the same relaxation time. At 300, 600 and 900 K the two sets disagree even in its sign, so the bands alone don't settle it.", "The highest power factor is sought among the dopings of 10¹⁷ to 10²¹ per cm³ that give the coefficient the carriers' own sign, and leave the Fermi level within 0.5 eV of the overlap. At 900 K it is still rising at one of those limits. At 300 and 600 K its coefficient is under 100 μV/K in size, so the carriers' own conduction of heat would leave a poor thermoelectric."]}, "run_times": {"this_property": ["r²SCAN+SOC single point with band energies, 17 runs (12 atoms, 320 k-points): from 34 s (bands at 12 k-points) to 58 s (bands at 65 k-points) on 16 vCPUs (AMD EPYC), summing to 13 min.", "Gaussian-process model of a hybrid's correction to the bands, 5 runs: 2 to 3 s each on 4 vCPUs (AMD EPYC), summing to 12 s.", "HSE06+SOC single point with band energies, 9 runs (12 atoms, 45 k-points, bands at 6 k-points, light settings): 1.7 to 2.8 min each on 32 vCPUs (AMD EPYC), summing to 17 min.", "BoltzTraP2, band interpolation and Boltzmann transport (12 atoms, 9 bands, 754 irreducible k-points): 61 s on 4 vCPUs (AMD EPYC).", "BoltzTraP2, band interpolation and search for valleys (12 atoms, 9 bands, 754 irreducible k-points): 52 s on 4 vCPUs (AMD EPYC).", "Together these used 13 vCPU-hours."]}}